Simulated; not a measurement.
{"formula": "Ba2SeS", "space_group": "R-3m", "property": "Bader charges", "method": {"name": "r²SCAN+rVV10, with Bader's analysis of the density", "program": "our DFT code", "known_error": "In our tests on over 100 crystals, our DFT code's and VASP's mean charges of an element differed by 0.01 e in the median, and by about 0.3 e at most, in perchlorates, where our DFT code's match a calculation with all the electrons."}, "notes": ["A Bader charge is not an oxidation state: in a salt it's usually smaller, and in an alloy it also counts how the atoms share the space.", "Our own script averages the atoms' charges, and gives any maximum of the density on a bond between two like atoms of a non-metal or metalloid to those atoms.", "The remaining notes are on the crystal's structure and ground state.", "The gap in r²SCAN+rVV10 is typically 20 to 30% too narrow, by our tests."], "values": {"mean_charges_e": {"Ba": 1.45, "Se": -1.43, "S": -1.47}, "mean_basin_volumes_Å3": {"Ba": 28.1, "Se": 42.7, "S": 38.3}}, "structure": {"cell": {"a": 4.595, "c": 22.526}, "sites": [["Ba", "6c", 0, 0, 0.2473], ["Se", "3a", 0, 0, 0], ["S", "3b", 0, 0, 0.5]], "relaxed_in": "r²SCAN+rVV10", "starting_structure": "a calculated one from the Alexandria database"}, "ground_state": {"method": "r²SCAN+rVV10", "program": "our DFT code", "energy_above_hull_meV_per_atom": 4, "magnetic_order": "none"}, "run_times": {"this_property": ["Our DFT code, r²SCAN+rVV10 single point with Bader charges (4 atoms, 256 k-points): 11 s on 4 vCPUs (AMD EPYC)."]}}